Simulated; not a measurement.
{"formula": "Cs4TlNp3O12", "space_group": "Im-3m", "property": "effective masses", "method": {"name": "r²SCAN without spin–orbit coupling or phonons, as the bare bands' conductivity masses, averaged over each edge's carriers at 300 K", "program": "The DFT code and BoltzTraP2 26.3.1"}, "notes": ["The distance to the next band is the least at one k-point, among the states within 0.1 eV of the edge.", "The moments are held in their order, which a real crystal may have lost at 300 K. Another order, even of nearly the same energy, can halve or double a heavy mass.", "Values are capped at 50 mₑ. A heavier mass is only rough, and the interpolation's noise can make it far too light.", "In reality an actinide's 5f bands are much changed by spin–orbit coupling and by correlation, which are left out, so the figures for any edge that is made of them are only a rough guide.", "The remaining notes are on the crystal's structure and ground state.", "A partly filled 5f shell has several states in r²SCAN, and a calculation can end in one that is up to 0.1 eV per atom above the lowest, with another gap and another ranking of the magnetic orders.", "The ground state's moments on neptunium are the spins alone, without the orbital moments that spin–orbit coupling brings. The real moments on neptunium, and their order, may be quite different, or they may vanish.", "r²SCAN puts the filled 5f levels of neptunium too high and the empty ones too low, so the real gap may be much wider than r²SCAN's, as it was by 1.5 to 2 eV in our tests of three dioxides.", "With spin–orbit coupling a gap in r²SCAN is usually too narrow, so it needn't be nearer the real one than the gap without.", "r²SCAN can choose the wrong magnetic order, or give one to a crystal that really has none."], "caution": "Some of these results are doubtful; see the notes after them.", "values": {"electron_mass_mₑ": "over 50", "electron_density_of_states_mass_mₑ": 19, "effective_density_of_conduction_states_at_300_K_per_cm3": 2.2e+21, "conduction_bottom_at": "H", "distance_to_the_next_conduction_band_of_its_spin_eV": 0.42, "hole_mass_mₑ": "over 50", "hole_density_of_states_mass_mₑ": 23, "effective_density_of_valence_states_at_300_K_per_cm3": 2.7e+21, "valence_top_at": "Γ", "distance_to_the_next_valence_band_of_its_spin_eV": 0.31}, "structure": {"cell": {"a": 8.975}, "sites": [["Cs", "8c", 0.25, 0.25, 0.25], ["Tl", "2a", 0, 0, 0], ["Np", "6b", 0, 0.5, 0.5], ["O", "12d", 0.25, 0, 0.5], ["O", "12e", 0.2952, 0, 0]], "relaxed_in": "r²SCAN", "starting_structure": "a calculated one from the Alexandria database"}, "ground_state": {"method": "r²SCAN", "program": "dft", "energy_above_hull_meV_per_atom": 36, "magnetic_order": "antiferromagnetic"}, "notes_on_the_results": {"notes": ["Electrons, whose edge lies at H: 130 mₑ in all directions. Their density-of-states mass, with all bands and valleys, is 19.5 mₑ. At the edge's own wavevector, the next band of its spin lies 0.51 eV higher. Among the states within 0.1 eV of the edge, that vertical distance falls to about 0.42 eV.", "Holes, whose edge lies at Γ: 170 mₑ in all directions. Their density-of-states mass, with all bands and valleys, is 22.6 mₑ. At the edge's own wavevector, the next band of its spin lies 0.49 eV lower. Among the states within 0.1 eV of the edge, that vertical distance falls to about 0.31 eV.", "HSE06 puts the valence top at H, so the holes' masses may differ from these.", "The gap of these bands, 0.72 eV, is well under HSE06's, 2.59, so their edges may be other states than the real ones, or have other shapes.", "The remaining notes are on the crystal's structure and ground state.", "A distortion to a lower symmetry strains the crystal by up to 0.3% and shifts atoms by up to 0.09 Å, which is averaged out in the structure that is given."], "on_the_method": {"known_error": "We have no test on magnets or on bands as narrow as its electrons' and holes', whose masses depend strongly on the functional, and whose real carriers often hop as small polarons."}}, "run_times": {"this_property": ["r²SCAN single point with band energies, 4 runs (20 atoms, 5×5×5 k-mesh, spin-polarised): from 51 s (bands at 38 k-points) to 3.6 min (bands at 320 k-points) on 16 vCPUs (Intel Xeon), summing to 8.0 min.", "BoltzTraP2, band interpolation and Boltzmann transport (20 atoms, 10 bands, 38 irreducible k-points): 7 s on 4 vCPUs (AMD EPYC).", "Together these used 2.1 vCPU-hours."]}}